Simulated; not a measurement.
{"formula": "Mg2HfPd3", "space_group": "Cmmm", "property": "plasma frequency and Fermi velocity", "method": {"name": "r²SCAN", "program": "The DFT code and BoltzTraP2 26.3.1", "known_error": "In our tests on 28 metals, its plasma frequencies missed the measured ones by 13% in the median and were mostly too high, most of all in the magnets Fe and FeSn, at 1.7 and 2.6 times the measured."}, "notes": ["BoltzTraP2 interpolated the bands from 342 irreducible k-points. The sums over the Fermi surface are at 300 K, without spin–orbit coupling. The plasma frequency is Drude's, unscreened. All electrons are taken to have one mean free path λ, which isn't calculated. Correlations that make electrons heavier are left out."], "caution": "The crystal's structure or ground state is in some doubt; see the notes after the results.", "values": {"plasma_frequency_eV": 5.29, "rms_fermi_velocity_1e5_m_per_s": 6.65, "resistivity_times_mean_free_path_1e-16_ohm_m2": 12.7, "lowest_plasma_frequency_eV": 3.65, "highest_plasma_frequency_eV": 6.38, "resistivity_times_mean_free_path_along_best_axis_1e-16_ohm_m2": 9.1, "resistivity_times_mean_free_path_along_worst_axis_1e-16_ohm_m2": 23.3}, "structure": {"cell": {"a": 4.617, "b": 13.839, "c": 3.151}, "sites": [["Mg", "4i", 0, 0.3303, 0], ["Hf", "2a", 0, 0, 0], ["Pd", "2c", 0.5, 0, 0.5], ["Pd", "4j", 0, 0.1617, 0.5]], "relaxed_in": "r²SCAN", "starting_structure": "a calculated one, made by putting other elements into a structure from the Materials Project or the Crystallography Open Database and relaxing it with the learned potential PET-OMat"}, "ground_state": {"method": "r²SCAN", "program": "dft", "energy_above_hull_meV_per_atom": 17, "magnetic_order": "none"}, "notes_on_the_results": {"notes": ["The plasma frequency is 6.38 eV along a, 5.48 along b and 3.65 along c, with a root mean square of 5.29. On their own k-mesh, these sums have 0.41 states per eV and atom at the Fermi level.", "The resistivity times λ is 9.10 × 10⁻¹⁶ Ω m² along a, 11.9 along b and 23.3 along c, with a harmonic mean of 12.7.", "The remaining notes are on the crystal's structure and ground state.", "The crystal lies 17 meV per atom above another structure of this formula, one built by analogy with a form of Mg₂Pd₃Zn, in space group Cmmm too but with its atoms arranged differently."]}, "run_times": {"this_property": ["r²SCAN single point with band energies (6 atoms, 432 k-points, bands at 140 k-points): 16 s on 4 vCPUs (AMD EPYC).", "r²SCAN single point with band energies, 2 runs (6 atoms, 432 k-points): 7 s (bands at 342 k-points) and 7 s (bands at 320 k-points) on 16 vCPUs (AMD EPYC).", "BoltzTraP2, band interpolation and Boltzmann transport, 2 runs (6 atoms, 4 bands): 7 s (140 irreducible k-points) and 8 s (342 irreducible k-points) on 4 vCPUs (AMD EPYC).", "Together these used 5.8 vCPU-minutes."]}}